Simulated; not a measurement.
{"formula": "Ca2Hf7O16", "space_group": "R-3", "property": "a calculation that gave no result", "of": {"calculation": "a search for hops in a learned potential", "settings": {"ion": "O", "by": "vacancy"}}, "method": {"name": "a search for hops in a learned potential, for the crystal as relaxed in r²SCAN", "program": "UPET 0.3.1, and the DFT code"}, "notes": ["The remaining notes are on the crystal's structure and ground state.", "The gap in r²SCAN is typically 20 to 30% too narrow, by our tests."], "structure": {"cell": {"a": 6.327, "c": 26.355}, "sites": [["Ca", "6c", 0, 0, 0.3333], ["Hf", "3a", 0, 0, 0], ["Hf", "18f", 0.0016, 0.3725, 0.8859], ["O", "6c", 0, 0, 0.238], ["O", "6c", 0, 0, 0.4263], ["O", "18f", 0.0076, 0.2882, 0.9596], ["O", "18f", 0.0135, 0.2876, 0.1361]], "relaxed_in": "r²SCAN", "starting_structure": "a calculated one from the Materials Project"}, "ground_state": {"method": "r²SCAN", "program": "dft", "energy_above_hull_meV_per_atom": 3, "magnetic_order": "none"}, "notes_on_the_results": {"notes": ["No barrier is given for O by vacancies, since the search in the learned potential failed to reach the saddle of a hop that may decide the barrier, and a second search, in PET-OMat, gave no sound path either. So DFT had no sound path to calculate. The search ran in the learned potential PET-MAD, in a supercell of 100 atoms that repeats every 11.4 Å, with the crystal's lattice held. The vacancy and its saddles were then relaxed again in a cell of 200 atoms (12.7 Å), whose energies are given. The potential has no notion of charge. The vacancy is lowest at O2. It is 0.77 eV higher at O3, 0.80 eV higher at O4 and 1.18 eV higher at O1. Energies are counted from the vacancy's lowest form. The vacancy's lowest hops are one from O2 to O4, of 2.51 Å, with its saddle at 0.80 eV; one from O3 to O3, of 3.12 Å along ⟨1 −1 0⟩, at 1.25 eV; one from O2 to O3, of 2.70 Å, at 1.27 eV; one from O3 to O4, of 3.11 Å, at 1.55 eV; one from O3 to O4, of 3.08 Å, at 1.60 eV. Of 20 candidate hops, 12 were followed to a saddle, and 2 of those proved to be several hops in a row. As the potential relaxes them, without DFT, the hops that it followed to a saddle cross the crystal in the ab plane at 1.27 eV, which is at best an upper limit. That figure doesn't count as a value. Halfway along, and roughly relaxed by the potential in the smaller cell, one hop whose saddle wasn't reached lies at 1.44 eV. The search broke down there, so that is no result. The search was then repeated with PET-OMat as the potential. As the potential relaxes them, without DFT, the hops that it followed to a saddle cross the crystal in the ab plane at 1.25 eV, which is at best an upper limit. That figure doesn't count as a value. Halfway along, and roughly relaxed by the potential in the smaller cell, one hop whose saddle wasn't reached lies at 1.13 eV. The search broke down there, so that is no result. Its band had its highest image at 4.20 eV when given up, which is no result either. Every barrier, place, length and energy here, but the perfect crystal's, comes from structures that the learned potential relaxed and DFT didn't. Fixed settings of the search for hops, unless a run says otherwise: BFGS relaxes the defect's forms to 0.015 eV/Å or for 150 steps, whichever comes first. Each hop is first relaxed halfway along, in up to 5 of the roomiest ways past the atoms in between. Only hops that may bear on a barrier, and a few more, get a band, by one of those ways. Another way gets one only if its middle lies below that band's top, so a lower way can be missed. A band starts with 5 to 9 images between its ends, and has springs of 1 eV/Å² and the improved tangent. FIRE moves it to 0.3 eV/Å or for 25 steps, and then, with its top image climbing and looser limits for the others, to 0.04 eV/Å or for 80 steps. A band that passes a resting place is split there. A top image that hasn't settled is then moved on its own, by BFGS. A hop is given up if its ends relax to other places, if over 0.12 eV/Å is left on its top image, or if an atom jumps over 2.2 Å between images. In a larger cell BFGS relaxes each form and saddle to 0.01 eV/Å or for 110 steps, with a saddle kept from moving along its band. Any band still running 120 minutes into the search is stopped, and so is any relaxation at 180 minutes. Within one search, any second potential only recalculates the energies, with no atom moved, and its figures aren't given here."]}, "run_times": {"this_calculation": ["The learned potential PET-MAD, relaxations and nudged elastic bands for a vacancy's hops, then single points of the smaller cell in PET-OMat (99 atoms, at least 12 paths, minima and saddles relaxed again with 199 atoms): 53 min on 16 vCPUs (AMD EPYC).", "The learned potential PET-OMat, relaxations and nudged elastic bands for a vacancy's hops, then single points of the smaller cell in PET-MAD (99 atoms, at least 23 paths, minima and saddles relaxed again with 199 atoms): 1.9 h on 16 vCPUs (AMD EPYC).", "Together these used 44 vCPU-hours."]}}